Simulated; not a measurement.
{"formula": "KPaS2", "space_group": "R-3m", "property": "orbital make-up of the electronic states", "method": {"name": "r²SCAN+rVV10, with Löwdin's projections of the states", "program": "our DFT code", "known_error": "In our tests on 61 crystals, our DFT code and VASP agreed within 0.05 eV on a centre and 1 point on a share nine times in ten, but another choice of orbitals often changes a share by 10 to 60% of itself, and typically moves a centre by 0.1 eV, or by 0.3 for an early metal's d and 0.7 for a metal's p."}, "notes": ["Our DFT code projects the states on free atoms' orbitals, made orthogonal by Löwdin's method, and our own script averages over energy, so counts and shares are approximate.", "A shell's centre is the mean energy of the middle 80% of its filled states, over all its element's atoms, and its marks are the means around their 10% and 90% points. Its count includes its share of the bonds, so a formally empty shell has one too.", "Energies are from the Fermi level, and states are counted down to −12 eV, or −17 for K 3p, Pa 6d and S 3p. A shell may have gaps between its marks, so its centre is a mean and needn't be a level. Weight in a distant band can pull a mark far out, and the centre too.", "In reality the 5f states of Pa are much changed by spin–orbit coupling and by correlation, which are left out, so their figures are only a rough guide.", "Densities of states are of both spins, and are converged to about 5%, except beside narrow peaks and in dips. Those at the Fermi level are averaged over about 0.1 eV, so beside a steep edge they take in its tail.", "The empty d shell of K isn't projected on, though those of Ca, Sr and Ba are. So the other atoms' figures take in part of that weight, and can read up to about a fifth higher than they would beside one of those three.", "The rest of the states lies in shells that aren't named, such as most elements' outer s, or in no orbital, as between the atoms. Most metals' empty p shells aren't projected on, so their neighbours' counts and shares take in part of that weight.", "The d shell of Pa is wide enough to take in part of the neighbours' states, so its weight in the filled states and at the Fermi level can be too high.", "The remaining notes are on the crystal's structure and ground state.", "Few compounds of Pa have been made, so a missing competing phase is likelier than usual.", "A partly filled 5f shell has several states in r²SCAN, and a calculation can end in one that is up to 0.1 eV per atom above the lowest, with another gap and another ranking of the magnetic orders.", "r²SCAN puts the filled 5f levels of protactinium too high and the empty ones too low, which can close a gap.", "r²SCAN+rVV10 can give a metal moments that are too large, or that the real one lacks, and can choose the wrong order."], "caution": "The crystal's structure or ground state is in some doubt; see the notes after the results.", "structure": {"cell": {"a": 3.984, "c": 22.414}, "sites": [["K", "3a", 0, 0, 0], ["Pa", "3b", 0, 0, 0.5], ["S", "6c", 0, 0, 0.2378]], "relaxed_in": "r²SCAN+rVV10", "starting_structure": "a calculated one from the Open Quantum Materials Database"}, "values": {"filled_shells": {"K 3p": {"electrons_per_atom": 6.0, "centre_eV": -15.29, "lower_mark_eV": -15.5, "upper_mark_eV": -14.9}, "Pa 6d": {"electrons_per_atom": 2.5, "centre_eV": null, "lower_mark_eV": null, "upper_mark_eV": -0.5}, "Pa 5f": {"electrons_per_atom": 1.8, "centre_eV": -1.13, "lower_mark_eV": -4.1, "upper_mark_eV": -0.1}, "S 3p": {"electrons_per_atom": 4.6, "centre_eV": -4.22, "lower_mark_eV": -5.3, "upper_mark_eV": -3.4}}, "states_at_the_fermi_level_per_eV_per_atom": 0.52, "mean_states_per_eV_per_atom_in_ranges_from_the_fermi_level": {"−1.5 to 0 eV": 0.33, "−0.3 to 0 eV": 0.72, "0 to 0.3 eV": 0.73, "0 to 1.5 eV": 1.53}, "shares_at_the_fermi_level_percent": {"Pa 5f": 69, "Pa 6d": 23, "S 3p": 4, "the rest": 4}, "states_at_the_fermi_level_per_eV_per_atom_of_its_element": {"Pa 6d": 0.48, "Pa 5f": 1.43, "S 3p": 0.046}}, "ground_state": {"method": "r²SCAN+rVV10", "program": "our DFT code", "energy_above_hull_meV_per_atom": 70, "magnetic_order": "antiferromagnetic"}, "notes_on_the_results": {"notes": ["Part of Pa 6d lies far down, among the s bands, which pull its lower mark down to −13.3 eV, and can pull its centre too, which comes out at −4.86 eV, so neither is given as a value.", "Within 1.5 eV of the Fermi level the density of states, per eV and atom and averaged over about 0.1 eV, is highest (3.57) at +1.40 eV. Unaveraged, it is under 0.002, as in a gap or a very light band, from about −3.18 to −0.78 eV.", "The remaining notes are on the crystal's structure and ground state.", "The ground state's moments on protactinium are the spins alone, without the orbital moments that spin–orbit coupling brings. The real moments on protactinium, and their order, may be quite different, or they may vanish.", "A distortion to a lower symmetry strains the crystal by up to 1.1%, which is averaged out in the structure that is given."]}, "run_times": {"this_property": ["Our DFT code, r²SCAN+rVV10 single point with density of states (8 atoms, 300 k-points, 1,805-point k-mesh for the density of states, spin-polarised): 50 s on 16 vCPUs (AMD EPYC)."]}}